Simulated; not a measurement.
{"formula": "ScTaO4", "space_group": "Pnc2", "property": "point defect", "of": {"defect": "Ti on Ta's site"}, "method": {"name": "HSE06 supercell at one k-point, with the atoms held where r²SCAN left them after a search in PBEsol, and corrected for its size", "program": "VASP 6.6.1, with our DFT code for the band gap and the permittivities, and pydefect 0.10.1 for the correction"}, "notes": ["Charges from +3 to −2 were calculated, in a supercell of 96 atoms whose images lie 11.1 Å apart. There, at one mean-value k-point, away from Γ, VASP relaxed 17 defect structures with PBEsol, and then, with r²SCAN, the best at each charge that the defect held. A relaxation stops, often at its first step in the second functional, once it is predicted to gain under 4 meV more in the first or 8 meV in the second, and that gain is counted. One that runs out of steps may have up to 50 meV left. The size correction (after Kumagai and Oba) uses a static permittivity of 21 to 27 by axis.", "Where Ti has a partly filled d or f shell, its levels are less sure, since its structures and spins come from semilocal functionals, and a hybrid too can misplace such a shell.", "This Ti has no valence electron left to give once the defect's charge is −1, so at +1 the further holes are on the host's atoms. Only the nearest neighbours are listed, so longer bonds may be left out.", "The remaining notes are on the crystal's structure and ground state.", "In a wide-gap oxide of Ti, V, Nb, Ta, Mo or W, the gap in r²SCAN is typically 0 to 15% below the measured edge of absorption, by our tests."], "caution": "Some of these results are doubtful; see the notes after them.", "values": {"host_band_gap_eV": 5.24, "stable_charges": [2, 1, 0, -1, -2], "transition_levels": [{"charges": "+2/+1", "above_valence_band_eV": 0.52, "below_conduction_band_eV": 4.72}, {"charges": "+1/0", "above_valence_band_eV": 0.96, "below_conduction_band_eV": 4.28}, {"charges": "0/-1", "above_valence_band_eV": 1.09, "below_conduction_band_eV": 4.15}, {"charges": "-1/-2", "above_valence_band_eV": 4.47, "below_conduction_band_eV": 0.77}]}, "structure": {"cell": {"a": 5.141, "b": 4.781, "c": 5.686}, "sites": [["Sc", "2a", 0, 0, 0], ["Ta", "2b", 0.5, 0, 0.354], ["O", "4c", 0.1862, 0.212, 0.2857], ["O", "4c", 0.342, 0.738, 0.5638]], "relaxed_in": "r²SCAN", "starting_structure": "a calculated one from the Alexandria database"}, "ground_state": {"method": "r²SCAN", "program": "our DFT code", "energy_above_hull_meV_per_atom": 17, "magnetic_order": "none"}, "notes_on_the_results": {"notes": ["VASP then ran HSE06 on five of the defect's structures and on the perfect cell, with the atoms held. Those are the states that were stable in r²SCAN or might become so, with any other spin that lay lowest in PBEsol but that neither of the two could hold, and the hybrid hasn't tested any other charge. The valence-band top is the perfect cell's highest level, moved by r²SCAN's step from its k-point to the true top, and the gap of 5.2 eV is HSE06's by our DFT code. These values leave out spin–orbit coupling, which narrows the ground state's gap by 0.02 eV.", "As the Fermi level rises through the gap, the defect's charge goes from +2 to +1, then 0, then −1, then −2. (+2/+1) lies 0.52 eV above the valence-band top and 4.72 eV below the conduction-band bottom. (+1/0) lies 0.96 eV above the valence-band top and 4.28 eV below the conduction-band bottom. (0/−1) lies 1.09 eV above the valence-band top and 4.15 eV below the conduction-band bottom. (−1/−2) lies 4.47 eV above the valence-band top and 0.77 eV below the conduction-band bottom.", "Counting from the valence-band top, the study from r²SCAN's energies, in the same gap, has (+2/+1) at 0.71 eV; (+1/0) at 0.73 eV; (0/−1) at 1.08 eV; (−1/−2) at 4.69 eV.", "At a charge of −1, it has 6 O at 1.89 to 2.18 Å, where Ta had 6 O at 1.91 to 2.16 Å. At a charge of −2, with one unpaired electron and 89% of the atoms' spin on one Ti, it has 6 O at 1.95 to 2.16 Å, where Ta had 6 O at 1.91 to 2.16 Å. At a charge of 0, with one unpaired electron and 76% of the atoms' spin on one O, it has 6 O at 1.83 to 2.18 Å, where Ta had 6 O at 1.91 to 2.16 Å. At a charge of +1, it has 6 O at 1.80 to 2.27 Å, where Ta had 6 O at 1.91 to 2.16 Å, and lies 0.3 Å off the site, and one O atom has moved 1.0 Å off its site, and two O have formed a bond of 1.49 Å. At a charge of +2, with one unpaired electron and 82% of the atoms' spin on two O, it has 6 O at 1.79 to 2.19 Å, where Ta had 6 O at 1.91 to 2.16 Å, and lies 0.4 Å off the site, and one O atom has moved 1.3 Å off its site, and two O have formed a bond of 1.44 Å.", "At a charge of −2, HSE06 leaves a force of 0.9 eV/Å, net of any in the perfect cell, on an atom, so that state might gain up to some tenths of an eV by relaxing.", "The charge 0 is stable by only 0.07 eV, which is within this method's error, so it may not be stable at all. In the study in r²SCAN, the last hole at a charge of +2 and +1 is bound hardly more deeply, if at all, than one that traps itself in the perfect crystal, which gains 0.71 eV with its self-interaction avoided. So it may belong or pass to the host, and those charges may not be stable. In such a compound of Ta, HSE06's gap may be too wide as well as too narrow, and the levels' depths err with it.", "The remaining notes are on the crystal's structure and ground state.", "The crystal lies 17 meV per atom above another structure of this formula, one from the Materials Project in space group P2/c."], "on_the_method": {"known_error": "Only two deep acceptors' levels were checked, which were 0.06 and 0.13 eV deeper than measured."}}, "run_times": {"this_property": ["Our DFT code, r²SCAN single point (12 atoms, 72 k-points): 10 s on 4 vCPUs (AMD EPYC).", "Our DFT code, HSE06 single point with band energies (12 atoms, 36 k-points, bands at 1 k-point): 24 s on 16 vCPUs (AMD EPYC).", "Our DFT code, r²SCAN single point with band energies (12 atoms, 128 k-points, bands at 4 k-points): 13 s on 4 vCPUs (AMD EPYC).", "Our DFT code, r²SCAN DFPT Γ-point phonons, permittivity and Born charges with their ground state (12 atoms, 72 k-points, further k-points of its own for the field's response): 25 s on 16 vCPUs (AMD EPYC).", "pydefect, finite-size charge corrections, 23 runs: 2 to 3 s each on 4 vCPUs, summing to 60 s.", "Its runs, timed or not, include those on the perfect crystal, and the semilocal search for the defect's structures."]}}